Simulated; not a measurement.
{"formula": "MoNi12In3", "space_group": "P4/mmm", "property": "electric field gradients and quadrupole couplings", "method": {"name": "r²SCAN", "program": "our DFT code", "known_error": "In our tests on 74 crystals, none a known magnet or with a U, 83 quadrupole couplings lay typically 10% from the measured ones, but small ones can be far off, and in four salts with nearly degenerate d orbitals Fe's Mössbauer splittings were mostly 1.6 to 3 times too large."}, "notes": ["The gradients are for atoms at rest. Vzz is the tensor's principal value of largest size. A coupling is the size of eQVzz/h, for the isotope's tabulated quadrupole moment Q (Stone, IAEA, INDC(NDS)-0833, 2021). A site's number counts its element's sites in the structure's order.", "Spin–orbit coupling is left out, which can move the gradients at and beside In. In our tests it moved some heavy elements' by next to nothing, and Bi's in Bi₂Se₃ by over half.", "The gradients are those of the magnetic state, whose order, uneven filling of the orbitals or slight distortion can give a site a gradient or an asymmetry that the structure's symmetry forbids. Where it makes a site's atoms differ, the largest is given. An NQR line leaves out the hyperfine field of that order, which would split it."], "caution": "Some of these results are doubtful; see the notes after them.", "values": {"sites": {"Mo": {"Vzz_1e21_V_per_m2": 3.01, "asymmetry": 0.0, "isotope": "95Mo", "quadrupole_coupling_size_MHz": 1.6, "highest_NQR_line_MHz": 0.48}, "Ni1": {"Vzz_1e21_V_per_m2": -4.15, "asymmetry": 0.0, "isotope": "61Ni", "quadrupole_coupling_size_MHz": 16.3, "highest_NQR_line_MHz": 8.13}, "Ni2": {"Vzz_1e21_V_per_m2": -0.12, "asymmetry": 0.0, "isotope": "61Ni", "quadrupole_coupling_size_MHz": 0.476, "highest_NQR_line_MHz": 0.238}, "Ni3": {"Vzz_1e21_V_per_m2": -2.5, "asymmetry": 0.0, "isotope": "61Ni", "quadrupole_coupling_size_MHz": 9.81, "highest_NQR_line_MHz": 4.91}, "Ni4": {"Vzz_1e21_V_per_m2": -3.44, "asymmetry": 0.69, "isotope": "61Ni", "quadrupole_coupling_size_MHz": 13.5, "highest_NQR_line_MHz": 7.24}, "Ni5": {"Vzz_1e21_V_per_m2": -1.24, "asymmetry": 0.66, "isotope": "61Ni", "quadrupole_coupling_size_MHz": 4.87, "highest_NQR_line_MHz": 2.6}, "In1": {"Vzz_1e21_V_per_m2": -0.36, "asymmetry": 0.0, "Vzz_axis": "along c", "isotope": "115In", "quadrupole_coupling_size_MHz": 6.71, "highest_NQR_line_MHz": 1.12}, "In2": {"Vzz_1e21_V_per_m2": 0.86, "asymmetry": 0.0, "Vzz_axis": "along c", "isotope": "115In", "quadrupole_coupling_size_MHz": 16.0, "highest_NQR_line_MHz": 2.67}}}, "structure": {"cell": {"a": 3.669, "c": 14.661}, "sites": [["Mo", "1a", 0, 0, 0], ["Ni", "1c", 0.5, 0.5, 0], ["Ni", "1d", 0.5, 0.5, 0.5], ["Ni", "2h", 0.5, 0.5, 0.2442], ["Ni", "4i", 0, 0.5, 0.1155], ["Ni", "4i", 0, 0.5, 0.3735], ["In", "1b", 0, 0, 0.5], ["In", "2g", 0, 0, 0.2477]], "relaxed_in": "r²SCAN", "starting_structure": "a guess, made by putting other elements into a known structure and scaling its cell"}, "ground_state": {"method": "r²SCAN", "program": "our DFT code", "energy_above_hull_meV_per_atom": 43, "magnetic_order": "ferromagnetic", "kind_of_order_is_decided_in_this_method": false}, "notes_on_the_results": {"notes": ["At In1, a coarser mesh of k-points changes the gradient by 6%.", "By Löwdin's projections, In1's p orbital along the axis of Vzz holds 0.86 electrons, and the two across it 0.85 each on average; In2's p orbital along the axis of Vzz holds 0.89 electrons, and the two across it 0.86 each on average. These counts move charge from anions to cations, so they compare only between sites with like neighbours, and to about 0.03 electron. In our tests an imbalance of under 0.2 electron followed the gradient poorly.", "The gradient at Ni1, Ni2, Ni3, Ni4 and Ni5 is less sure than the known error says. In our repeats of gradients over 0.3 × 10²¹ V/m² that passed our other checks, our DFT code's and VASP's sizes differed by over a quarter at 17 of 48 sites of Ni and 12 of 44 of Ir, against 4% of all others.", "At Mo, Ni1, Ni2, Ni3, Ni4 and Ni5, a coarser mesh of k-points may change the gradient by up to a quarter, or by 0.04 × 10²¹ V/m² where it is small.", "The remaining notes are on the crystal's structure and ground state.", "The magnetic order is undecided, since the lowest states are too close to rank with confidence. DFT often gives a metal weak moments that the real one lacks, so this one's may not be real."]}, "run_times": {"this_property": ["Our DFT code, r²SCAN single point with electric field gradients, 2 runs (16 atoms, spin-polarised): 54 s (484 k-points) and 62 s (864 k-points) on 16 vCPUs (Intel Xeon).", "Our DFT code, r²SCAN single point (16 atoms, 1,296 k-points, spin-polarised): 1.7 min on 16 vCPUs (Intel Xeon).", "Together these used 58 vCPU-minutes."]}}